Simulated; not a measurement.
{"formula": "Ta2Pt3Se8", "space_group": "Pbam", "property": "point defect", "of": {"defect": "Mo on Ta's site"}, "method": {"name": "HSE06 supercell at one k-point, with the atoms held where r²SCAN left them after a search in PBEsol, and corrected for its size", "program": "VASP 6.6.1, with our DFT code for the band gap and the permittivities, our DFT code for the step to the valence-band top, and pydefect 0.10.1 for the correction", "known_error": "Twenty donors' levels were 0.13 eV from measured ones on average, but the eight deeper than 0.1 eV were 0.3 off and the worst 1.2. Any check of this hybrid's levels against measurement, here or in the notes, used r²SCAN's step from the supercell's highest filled level to the valence-band top. None was repeated with the hybrid's own step, which is used here. That step is calculated in our DFT code, and is taken to be the same in VASP."}, "notes": ["Charges from +1 to −1 were calculated, in a supercell of 78 atoms whose images lie 10.8 Å apart. There, at one mean-value k-point, away from Γ, VASP relaxed eleven defect structures with PBEsol, and then, with r²SCAN, the best at each charge that the defect held. A relaxation stops, often at its first step in the second functional, once it is predicted to gain under 4 meV more in the first or 8 meV in the second, and that gain is counted. One that runs out of steps may have up to 50 meV left. The size correction (after Kumagai and Oba) uses a static permittivity of 11.7 to 18.6 by axis.", "Only the nearest neighbours are listed, so longer bonds may be left out."], "caution": "Some of these results are doubtful; see the notes after them.", "structure": {"cell": {"a": 11.07, "b": 15.297, "c": 3.587}, "sites": [["Pt", "2a", 0, 0, 0], ["Pt", "4g", 0.1441, 0.2778, 0], ["Ta", "4h", 0.2006, 0.8749, 0.5], ["Se", "4g", 0.0308, 0.8418, 0], ["Se", "4g", 0.2216, 0.9996, 0], ["Se", "4h", 0.0667, 0.3747, 0.5], ["Se", "4h", 0.2347, 0.7085, 0.5]], "relaxed_in": "r²SCAN", "starting_structure": "a calculated one from the Materials Project"}, "values": {"host_band_gap_eV": 1.17, "stable_charges": [1, 0], "further_charges_may_be_stable": true, "transition_levels": [{"charges": "+1/0", "above_valence_band_eV": 0.64, "below_conduction_band_eV": 0.53}]}, "ground_state": {"method": "r²SCAN", "program": "our DFT code", "energy_above_hull_meV_per_atom": 0, "magnetic_order": "none"}, "notes_on_the_results": {"notes": ["VASP then ran HSE06 on four of the defect's structures and on the perfect cell, with the atoms held. Those are the states that were stable in r²SCAN or might become so, with any other spin that lay lowest in PBEsol but that neither of the two could hold, and the hybrid hasn't tested any other charge. The valence-band top is the perfect cell's highest level, moved by HSE06's own step from its k-point to the true top, and the gap of 1.2 eV is HSE06's by our DFT code. These values leave out spin–orbit coupling, which narrows the ground state's gap by 0.05 eV. The step from the perfect cell's highest filled level to the valence-band top is 0.12 eV, by two HSE06 runs in our DFT code on r²SCAN's structures: the perfect supercell at its one k-point, and the crystal's own cell on a k-mesh. Having only one k-point shifts that level, usually downwards through the exact exchange, and counting the step from it cancels that error.", "As the Fermi level rises through the gap, the defect's charge goes from +1 to 0. (+1/0) lies 0.64 eV above the valence-band top and 0.53 eV below the conduction-band bottom. No negative state was found to be stable in the gap (though the crossing (0/−1) lies only 0.13 eV inside the conduction band).", "Counting from the valence-band top, the study from r²SCAN's energies, in the same gap, has (+1/0) at 0.81 eV.", "At a charge of +1, it has 6 Se at 2.53 to 2.60 Å and 2 Pt at 2.90 Å, where Ta had 6 Se at 2.57 to 2.65 Å and 2 Pt at 2.90 Å. At a charge of 0, with one unpaired electron and 82% of the atoms' spin on one Mo, it has 6 Se at 2.52 to 2.62 Å and 2 Pt at 2.90 Å, where Ta had 6 Se at 2.57 to 2.65 Å and 2 Pt at 2.90 Å.", "Where Mo has a partly filled d or f shell, its levels are less sure, since its structures and spins come from semilocal functionals, and a hybrid too can misplace such a shell. At a charge of −1 the extra electrons spread widely from each of the search's usual starting structures that settled in PBEsol, whose conduction band lies too low. So four distorted starting structures were relaxed again at a k-point where that band lies 0.39 eV higher. None gave a settled structure with those electrons localised in the gap. A DX centre isn't ruled out.", "The remaining notes are on the crystal's structure and ground state.", "At its size, the gap in r²SCAN is typically 20 to 40% too narrow, by our tests, and can be under half the real one."]}, "run_times": {"this_property": ["Our DFT code, r²SCAN single point (26 atoms, 20 k-points): 24 s on 4 vCPUs (AMD EPYC).", "Our DFT code, HSE06 single point with band energies (26 atoms, 24 k-points, bands at 2 k-points): 5.2 min on 32 vCPUs (AMD EPYC).", "Our DFT code, HSE06 single point (26 atoms, 24 k-points): 4.2 min on 32 vCPUs (AMD EPYC).", "Our DFT code, r²SCAN single point with band energies (26 atoms, 32 k-points, bands at 4 k-points): 42 s on 4 vCPUs (AMD EPYC).", "Our DFT code, r²SCAN DFPT Γ-point phonons, permittivity and Born charges with their ground state (26 atoms, 40 k-points, further k-points of its own for the field's response): 15 s on one H100 GPU.", "pydefect, finite-size charge corrections, 19 runs: 2 to 3 s each on 4 vCPUs, summing to 46 s.", "Our DFT code, HSE06 single point of the perfect supercell for the step to the valence-band top (78 atoms, 1 k-point): 1.7 min on 16 vCPUs (Intel Xeon).", "Our DFT code, HSE06 single point with band edges for the step to the valence-band top (26 atoms, 42 k-points): 2.8 min on 16 vCPUs (Intel Xeon).", "Its runs, timed or not, include those on the perfect crystal, and the semilocal search for the defect's structures."]}}